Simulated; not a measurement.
{"formula": "LuRu2", "space_group": "P6_3/mmc", "property": "phonon-limited electrical resistivity", "method": {"name": "An attempt at harmonic phonons and their coupling to the electrons by linear response in r²SCAN, without spin–orbit coupling, and then at the Boltzmann equation, whose result our own script scales to the converged plasma energy", "program": "dft", "known_error": "In our tests it gave 0.35 to 1.6 times the measured resistivities of 37 compounds, and typically 0.85 times."}, "notes": ["The DFT code relaxed the crystal again in r²SCAN, where its volume is the same. Linear response gave its harmonic phonons and their coupling to the electrons, on a mesh that stands for a supercell 16 Å wide. The electrons' smearing of 0.4 eV, with which the phonons were calculated, can hide a weak charge-density wave. For the sums over the Fermi surface, the phonons and their coupling were interpolated onto a much denser mesh."], "caution": "Some of these results are doubtful; see the notes after them.", "values": {"resistivity_300K_microohm_cm": null}, "structure": {"cell": {"a": 5.177, "c": 8.783}, "sites": [["Lu", "4f", "1/3", "2/3", 0.067], ["Ru", "2a", 0, 0, 0], ["Ru", "6h", 0.8284, 0.6568, 0.25]], "relaxed_in": "r²SCAN", "starting_structure": "a calculated one from the Materials Project"}, "ground_state": {"method": "r²SCAN", "program": "dft", "energy_above_hull_meV_per_atom": 0, "magnetic_order": "ferromagnetic", "kind_of_order_is_decided_in_this_method": false}, "notes_on_the_results": {"notes": ["No value is given. The ground state has moments, which a run in PBEsol didn't keep, and this calculation is of the crystal without them.", "The run's numbers follow all the same. They may be far off.", "By the Boltzmann equation, phonons give a perfect crystal 59.5 μΩ cm at 300 K, as the inverse of its mean conductivity. It is 71.0 in the plane of a and b, and 45.0 along c.", "Carriers, in r²SCAN: a plasma energy of 4.03 eV, 1.05 states per eV per atom at the Fermi level, and a root mean square speed of 0.32 × 10⁶ m/s. The plasma energy is a root mean square over directions. It is 3.67 in the plane of a and b, and 4.67 along c.", "Scattering: λ = 0.87, and λ_tr = 0.82 with each collision counted by how much it turns the current. Half of λ_tr comes from phonons under 15.0 meV. The lifetime, by Drude's formula, is 5.06 fs.", "In μΩ cm, the resistivity is 1207 λ_tr over the square of the plasma energy in eV, times 0.97 for how fully 300 K excites the phonons, and times 1.00 for the rest: the current favours the states that scatter least, and the bands change within kT of the Fermi level. With only the temperature and the phonons' excitation changed, as in Ziman's formula, it rises by 0.355% per K at 300 K, and falls to 10.3 μΩ cm at 77 K, where that formula errs high. Half of the resistivity at 77 K comes from phonons under 13.3 meV.", "The mean free path, weighted by the current, is 2.26 nm. That is so short that a real crystal's resistivity would begin to saturate, below this value. A square wire 8 nm wide along c, the best of three directions at right angles, would have 50.9 μΩ cm, if its walls scatter every electron diffusely. Wires in other directions may differ: in our two tests on cubic metals, they gave up to 7% more in NiAl, and about twice as much in ReO₃.", "By Drude's formula, the resistivity is scaled from the plasma energy on the Fermi surface's mesh to the converged one. The mean free path isn't scaled, and its change with the mesh isn't given. With an eighth of the points on the mesh for the Fermi surface, the resistivity comes out within 1%, and the wire's differs by under 1%. The full mesh's density of states is within 3% of the converged one. The phonons' own mesh wasn't refined. At q = (0.5, 0, 0) and q = (0.5, 0, 0.5) in the reciprocal axes of the cell that is given, where a distortion would double the primitive cell, the phonons are merely interpolated, so an instability there could be missed.", "The remaining notes are on the crystal's structure and ground state.", "Learned potentials relaxed some other structures of this formula and put them higher, and DFT didn't calculate them, so one may still be lower.", "The magnetic order is undecided, since the lowest states are too close to rank with confidence. DFT often gives a metal weak moments that the real one lacks, so this one's may not be real."]}, "run_times": {"this_property": ["r²SCAN single point, 2 runs (12 atoms): 12 s (75 k-points) and 41 s (600 k-points) on 4 vCPUs (Intel Xeon).", "r²SCAN relaxation (12 atoms, 245 k-points, 4 steps): 19 s on 16 vCPUs (Intel Xeon).", "r²SCAN DFPT electron–phonon coupling with its ground state, Boltzmann resistivity and Eliashberg equations (12 atoms, 144 k-points, 18-point q-mesh, 3,888-point fine k- and q-mesh): 27 min on 60 vCPUs (Intel Xeon).", "Together these used 27 vCPU-hours."]}}